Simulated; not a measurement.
{"formula": "Ca3In2O6", "space_group": "Pmc2_1", "property": "Bader charges", "method": {"name": "r²SCAN, with Bader's analysis of the density", "program": "our DFT code", "known_error": "In our tests on over 100 crystals, our DFT code's and VASP's mean charges of an element differed by 0.01 e in the median, and by about 0.3 e at most, in perchlorates, where our DFT code's match a calculation with all the electrons."}, "notes": ["Sites are numbered by element in the order of the structure's list, and are given only where an element's atoms differ by 0.05 e or more.", "A Bader charge is not an oxidation state: in a salt it's usually smaller, and in an alloy it also counts how the atoms share the space.", "Our own script averages the atoms' charges, and gives any maximum of the density on a bond between two like atoms of a non-metal or metalloid to those atoms.", "The remaining notes are on the crystal's structure and ground state.", "The gap in r²SCAN is typically 20 to 30% too narrow, by our tests."], "values": {"mean_charges_e": {"Ca": 1.56, "In": 1.87, "O": -1.4}, "charges_of_unlike_sites_e": {"O1": -1.41, "O2": -1.41, "O3": -1.42, "O4": -1.37, "O5": -1.44, "O6": -1.42, "O7": -1.39, "O8": -1.37, "O9": -1.42, "O10": -1.4, "O11": -1.37, "O12": -1.39}, "mean_basin_volumes_Å3": {"Ca": 11.5, "In": 12.2, "O": 14.5}}, "structure": {"cell": {"a": 3.22, "b": 10.916, "c": 16.593}, "sites": [["Ca", "2a", 0, 0.1092, 0.0013], ["Ca", "2a", 0, 0.1312, 0.3954], ["Ca", "2a", 0, 0.3714, 0.6928], ["Ca", "2b", 0.5, 0.1533, 0.1881], ["Ca", "2b", 0.5, 0.3405, 0.903], ["Ca", "2b", 0.5, 0.3868, 0.5], ["In", "2a", 0, 0.0972, 0.7735], ["In", "2a", 0, 0.3824, 0.088], ["In", "2a", 0, 0.4002, 0.3122], ["In", "2b", 0.5, 0.1261, 0.5937], ["O", "2a", 0, 0.0018, 0.1404], ["O", "2a", 0, 0.1995, 0.8792], ["O", "2a", 0, 0.2543, 0.5589], ["O", "2a", 0, 0.2952, 0.2063], ["O", "2a", 0, 0.4684, 0.9656], ["O", "2b", 0.5, 0.0396, 0.4799], ["O", "2b", 0.5, 0.033, 0.3018], ["O", "2b", 0.5, 0.2075, 0.7137], ["O", "2b", 0.5, 0.25, 0.0509], ["O", "2b", 0.5, 0.2954, 0.3728], ["O", "2b", 0.5, 0.4691, 0.7919], ["O", "2b", 0.5, 0.4896, 0.6198]], "relaxed_in": "r²SCAN", "starting_structure": "a calculated one from the Materials Project"}, "ground_state": {"method": "r²SCAN", "program": "our DFT code", "energy_above_hull_meV_per_atom": 30, "magnetic_order": "none"}, "run_times": {"this_property": ["Our DFT code, r²SCAN single point with Bader charges (44 atoms, 72 k-points): 41 s on 16 vCPUs (AMD EPYC)."]}}